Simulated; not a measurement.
{"formula": "LaInGa2", "space_group": "P4/mmm", "property": "Bader charges", "method": {"name": "r²SCAN, with Bader's analysis of the density", "program": "our DFT code", "known_error": "In our tests on over 100 crystals, our DFT code's and VASP's mean charges of an element differed by 0.01 e in the median, and by about 0.3 e at most, in perchlorates, where our DFT code's match a calculation with all the electrons."}, "notes": ["A Bader charge is not an oxidation state: in a salt it's usually smaller, and in an alloy it also counts how the atoms share the space.", "Our own script averages the atoms' charges, and gives any maximum of the density on a bond between two like atoms of a non-metal or metalloid to those atoms.", "Electrons between the atoms, as in an electride, count as an atom's unless the density has a maximum there."], "values": {"mean_charges_e": {"La": 1.24, "In": -0.23, "Ga": -0.51}, "mean_basin_volumes_Å3": {"La": 22.5, "In": 25.4, "Ga": 23.5}}, "structure": {"cell": {"a": 4.646, "c": 4.394}, "sites": [["La", "1a", 0, 0, 0], ["In", "1c", 0.5, 0.5, 0], ["Ga", "2e", 0, 0.5, 0.5]], "relaxed_in": "r²SCAN", "starting_structure": "a calculated one from the Alexandria database"}, "ground_state": {"method": "r²SCAN", "program": "our DFT code", "energy_above_hull_meV_per_atom": 158, "magnetic_order": "none"}, "run_times": {"this_property": ["Our DFT code, r²SCAN single point with Bader charges (4 atoms, 2,156 k-points): 34 s on 4 vCPUs (Intel Xeon)."]}}